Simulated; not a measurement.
{"formula": "Li2MoO4", "space_group": "R-3", "property": "the electronic and static permittivities, Born charges and optical vibrations at Γ", "method": {"name": "the dielectric response, starting from the crystal as relaxed in HSEsol", "program": "our DFT code", "run_in": "HSEsol", "as_run": ["Our DFT code calculated the response to a field and the vibrations at Γ by perturbation theory in HSEsol, for the relaxed crystal. The force constants come from a coarser k-mesh than usual, and are corrected by the change that r²SCAN shows between the two."], "by_quantity": ["birefringence: HSEsol, of the electrons alone, at long wavelengths; in size", "refractive index: HSEsol, of the electrons alone, at long wavelengths"], "in_general": "Perturbation theory gives the electronic permittivity and, except in most magnets, the Born charges. Where it can't take the ground state's functional, another stands in. Harmonic vibrations give the ions' part. Against measurements, r²SCAN's electronic permittivity was typically 5% off (HSE06's 2%), at worst 31% high or 66% low, and the top frequency 3%. Across 120 crystals, r²SCAN's static permittivity was typically 4% off below 20, and 21% above. Our DFT code gives the electrons' response and force constants. A repeat uses VASP. Our own scripts take slopes where runs give only forces or Berry phases, impose symmetry and sum rules, find the modes, and apply Gonze and Lee's formulas."}, "notes": ["Our DFT code calculated the response to a field and the vibrations at Γ by perturbation theory in HSEsol, for the relaxed crystal. The force constants come from a coarser k-mesh than usual, and are corrected by the change that r²SCAN shows between the two."], "structure": {"cell": {"a": 14.224, "c": 9.481}, "sites": [["Li", "18f", 0.019, 0.2115, 0.4138], ["Li", "18f", 0.023, 0.214, 0.0849], ["Mo", "18f", 0.0193, 0.2149, 0.7494], ["O", "18f", 0.0013, 0.3276, 0.7481], ["O", "18f", 0.0871, 0.2135, 0.5961], ["O", "18f", 0.0892, 0.2151, 0.9021], ["O", "18f", 0.0988, 0.2083, 0.2497]], "relaxed_in": "HSEsol", "starting_structure": "a measured one from the Crystallography Open Database"}, "values": {"electronic_permittivity": 2.72, "static_permittivity": 5.3, "refractive_index": 1.649, "birefringence": 0.005, "lowest_optical_vibration_at_Γ_in_cm⁻¹": 56, "highest_vibration_at_Γ_without_the_longitudinal_shift_in_cm⁻¹": 968, "highest_vibration_at_Γ_with_the_longitudinal_shift_in_cm⁻¹": 974}, "notes_on_the_results": {"notes": ["Electronic permittivity ε∞, with the ions held: 2.71 in the plane of a and b and 2.73 along c, with a mean of 2.72. Well below the gap and above the vibrations, the mean gives a refractive index of 1.649, and the birefringence is 0.005, with the higher index for a field along c.", "Born charges in e, as means over directions, with their range over an element's sites: Li +1.16 to +1.17, Mo +3.87, O −1.57 to −1.52.", "Static permittivity, with the ions free and the cell held: 5.22 in the plane of a and b and 5.49 along c, with a mean of 5.31. Of the 2.59 that the ions add to the mean, 0.52 comes from the vibration at 436 cm⁻¹ (kinetic energy 60% Li and 39% O) and 0.39 from that at 859 cm⁻¹ (79% O and 20% Mo). The lowest vibration that adds 0.1 or more is at 314 cm⁻¹ (69% O and 22% Li), and adds 0.14. The polar vibrations' mean frequency, weighted by what each adds and taken over inverse squares, is 410 cm⁻¹. That leaves out those under 173 cm⁻¹, which together add only 0.10.", "Optical vibrations at Γ, without the longitudinal shift, run from 56 to 968 cm⁻¹, and number 123. The lowest one's kinetic energy is 50% Mo and 46% O, and the highest one's 98% O. With the field that a long polar wave brings, the highest frequency in any direction is 974 cm⁻¹, and that vibration's kinetic energy is 83% O and 15% Mo."]}, "run_times": {"this_calculation": ["Our DFT code, HSEsol DFPT Γ-point phonons with their ground state (42 atoms, 2×2×2 k-mesh): 57 min on 32 vCPUs (Intel Xeon).", "Our DFT code, r²SCAN DFPT Γ-point phonons with their ground state, 2 runs (42 atoms): 62 s (2×2×2 k-mesh) and 80 s (3×3×3 k-mesh) on 16 vCPUs.", "Our DFT code, HSEsol single point (42 atoms, 4 k-points): 83 s on 16 vCPUs (Intel Xeon).", "Our DFT code, HSEsol DFPT permittivity and Born charges with their ground state (42 atoms, 4 k-points): 7.9 min on 16 vCPUs (Intel Xeon).", "Together these used 33 vCPU-hours."]}}